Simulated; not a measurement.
{"formula": "FeRhIr2", "space_group": "I4/mmm", "property": "Bader charges", "method": {"name": "r²SCAN, with Bader's analysis of the density", "program": "our DFT code", "known_error": "In our tests on over 100 crystals, our DFT code's and VASP's mean charges of an element differed by 0.01 e in the median, and by about 0.3 e at most, in perchlorates, where our DFT code's match a calculation with all the electrons."}, "notes": ["A Bader charge is not an oxidation state: in a salt it's usually smaller, and in an alloy it also counts how the atoms share the space.", "Our own script averages the atoms' charges, and gives any maximum of the density on a bond between two like atoms of a non-metal or metalloid to those atoms.", "Electrons between the atoms, as in an electride, count as an atom's unless the density has a maximum there.", "The values leave out spin–orbit coupling.", "The remaining notes are on the crystal's structure and ground state.", "r²SCAN puts the magnetic metals Cr, Fe and Co too low in energy beside many of their compounds, so one that has been made can seem unstable, most of all where that element is among its competing phases.", "r²SCAN can give a metal moments that are too large, or that the real one lacks, and can choose the wrong order."], "values": {"mean_charges_e": {"Fe": 0.83, "Rh": -0.05, "Ir": -0.39}, "mean_basin_volumes_Å3": {"Fe": 9.3, "Rh": 13.6, "Ir": 15.9}}, "structure": {"cell": {"a": 3.807, "c": 7.54}, "sites": [["Fe", "2a", 0, 0, 0], ["Rh", "2b", 0, 0, 0.5], ["Ir", "4d", 0, 0.5, 0.25]], "relaxed_in": "r²SCAN", "starting_structure": "a calculated one from the Alexandria database"}, "ground_state": {"method": "r²SCAN", "program": "our DFT code", "energy_above_hull_meV_per_atom": 36, "magnetic_order": "ferromagnetic"}, "run_times": {"this_property": ["Our DFT code, r²SCAN single point with Bader charges (4 atoms, 3,888 k-points, spin-polarised): 57 s on 4 vCPUs (AMD EPYC)."]}}